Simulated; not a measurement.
{"formula": "CaPdAl2", "space_group": "Pnma", "property": "plasma frequency and Fermi velocity", "method": {"name": "r²SCAN", "program": "The DFT code and BoltzTraP2 26.3.1", "known_error": "In our tests on 28 metals, its plasma frequencies missed the measured ones by 13% in the median and were mostly too high, most of all in the magnets Fe and FeSn, at 1.7 and 2.6 times the measured."}, "notes": ["BoltzTraP2 interpolated the bands from 420 irreducible k-points. The sums over the Fermi surface are at 300 K, without spin–orbit coupling. The plasma frequency is Drude's, unscreened. All electrons are taken to have one mean free path λ, which isn't calculated. Correlations that make electrons heavier are left out."], "caution": "The crystal's structure or ground state is in some doubt; see the notes after the results.", "values": {"plasma_frequency_eV": 2.74, "rms_fermi_velocity_1e5_m_per_s": 4.21, "resistivity_times_mean_free_path_1e-16_ohm_m2": 29.3, "lowest_plasma_frequency_eV": 2.2, "highest_plasma_frequency_eV": 3.21, "resistivity_times_mean_free_path_along_best_axis_1e-16_ohm_m2": 22.5, "resistivity_times_mean_free_path_along_worst_axis_1e-16_ohm_m2": 45.7}, "structure": {"cell": {"a": 15.431, "b": 7.254, "c": 5.658}, "sites": [["Ca", "4c", 0.1039, 0.25, 0.227], ["Ca", "4c", 0.367, 0.25, 0.5304], ["Pd", "4c", 0.1889, 0.25, 0.7681], ["Pd", "4c", 0.4284, 0.25, 0.0166], ["Al", "8d", 0.0451, 0.0615, 0.7088], ["Al", "8d", 0.2119, 0.5552, 0.5452]], "relaxed_in": "r²SCAN", "starting_structure": "a calculated one from the Alexandria database"}, "ground_state": {"method": "r²SCAN", "program": "dft", "energy_above_hull_meV_per_atom": 14, "magnetic_order": "none"}, "notes_on_the_results": {"notes": ["The plasma frequency is 3.21 eV along c, 2.72 along b and 2.20 along a, with a root mean square of 2.74. On their own k-mesh, these sums have 0.32 states per eV and atom at the Fermi level.", "The resistivity times λ is 22.5 × 10⁻¹⁶ Ω m² along c, 27.8 along b and 45.7 along a, with a harmonic mean of 29.3.", "The remaining notes are on the crystal's structure and ground state.", "Another structure of this formula, one built by analogy with a form of CaPdIn₂, in space group Cmcm, lies 13 meV per atom below the crystal."]}, "run_times": {"this_property": ["r²SCAN single point with band energies, 7 runs (32 atoms, 80 k-points): from 31 s (bands at 33 k-points) to 2.2 min (bands at 420 k-points) on 16 vCPUs (Intel Xeon), summing to 9.4 min.", "BoltzTraP2, band interpolation and Boltzmann transport, 4 runs (32 atoms): from 2 s (12 bands, 72 irreducible k-points) to 3 s (14 bands, 420 irreducible k-points) on 4 vCPUs (AMD EPYC), summing to 11 s.", "Together these used 2.5 vCPU-hours."]}}